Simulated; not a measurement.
{"formula": "MoS2", "space_group": "P6_3/mmc", "property": "point defect", "of": {"defect": "C on Mo's site"}, "method": {"name": "HSE06 supercell at one k-point, with the atoms relaxed from where r²SCAN+rVV10 left them after a search in PBEsol, and corrected for its size", "program": "VASP 6.6.1, with our DFT code for the band gap and the permittivities, and pydefect 0.10.1 for the correction", "known_error": "This sort of defect wasn't checked systematically, but donors' levels deeper than 0.1 eV were 0.3 eV from measured ones on average, and anion vacancies' 0.5 eV; those tests had no relaxation in the hybrid. This method failed a later check on impurities of many sorts, though it would have passed without the cases in Ge. It missed 11 of 52 measured levels, and we allowed at most a fifth. With each missed one put at a band edge, it was off by 17% of the gap on average, and a guess of mid-gap by 24%. That leaves out 54 more, which it hadn't settled or hadn't been run for. Of the 33 in hosts other than Ge it missed 2, and was off by 9%, against that guess's 24%."}, "notes": ["Charges from +2 to −2 were calculated, in a supercell of 54 atoms whose images lie 9.5 Å apart. There, at one mean-value k-point, away from Γ, VASP relaxed 27 defect structures with PBEsol, and then, with r²SCAN+rVV10, the best at each charge that the defect held. A relaxation stops, often at its first step in the second functional, once it is predicted to gain under 4 meV more in the first or 8 meV in the second, and that gain is counted. One that runs out of steps may have up to 50 meV left. The size correction (after Kumagai and Oba) uses a static permittivity of 5.8 to 14.8 by axis.", "An electron that might trap itself beside it wasn't sought. Only the nearest neighbours are listed, so longer bonds may be left out."], "caution": "Some of these results are doubtful; see the notes after them.", "structure": {"cell": {"a": 3.173, "c": 12.435}, "sites": [["Mo", "2c", "1/3", "2/3", 0.25], ["S", "4f", "1/3", "2/3", 0.6249]], "relaxed_in": "r²SCAN+rVV10", "starting_structure": "a measured one from the Crystallography Open Database"}, "values": {"stable_charges": null, "transition_levels": null}, "ground_state": {"method": "r²SCAN+rVV10", "program": "our DFT code", "energy_above_hull_meV_per_atom": 0, "magnetic_order": "none"}, "notes_on_the_results": {"notes": ["The defect's levels aren't settled, since not every starting structure settled in the search for a distortion that traps a hole there. What follows is what came out all the same, and none of it is settled.", "VASP then relaxed the perfect cell and five of the defect's structures in HSE06, on the same lattice but without dispersion forces. The perfect cell's atoms moved by up to 0.02 Å, which gained 0.18 eV, and the defect's structures were given the same moves beforehand. The valence-band top is the perfect cell's highest level, moved by r²SCAN's step from its k-point to the true top. The gap of 1.44 eV is HSE06's by our DFT code on r²SCAN's structure, less the 0.03 eV by which relaxing narrowed it at the cell's k-point.", "As the Fermi level rises through the gap, the defect's charge goes from +1 to 0, then −1, then −2. (+1/0) lies 0.07 eV above the valence-band top and 1.37 eV below the conduction-band bottom. (0/−1) lies 0.31 eV above the valence-band top and 1.13 eV below the conduction-band bottom. (−1/−2) lies 1.24 eV above the valence-band top and 0.20 eV below the conduction-band bottom.", "Counting from the valence-band top, the study from r²SCAN+rVV10's energies, in HSE06's gap of 1.47 eV on r²SCAN's structure, has (+1/0) at 0.14 eV; (0/−1) at 0.49 eV; (−1/−2) at 1.18 eV.", "At a charge of 0, it has 3 S at 1.76 Å, where Mo had 6 S at 2.39 Å (of which 3 S are now 2.95 to 3.53 Å away), and lies 1.1 Å off the site, and one S atom has moved 0.8 Å towards the defect's site. At a charge of −1, with one unpaired electron and 48% of the atoms' spin on two Mo, it has 4 S at 1.82 to 1.86 Å, where Mo had 6 S at 2.39 Å (of which 2 S are now 3.19 Å away), and lies 0.8 Å off the site, and one S atom has moved 1.0 Å towards the defect's site. At a charge of +1, with one unpaired electron and 40% of the atoms' spin on one Mo, it has 4 S at 1.83 to 1.86 Å, where Mo had 6 S at 2.39 Å (of which 2 S are now 3.20 Å away), and lies 0.9 Å off the site, and one S atom has moved 1.1 Å towards the defect's site. At a charge of −2, it has 4 S at 1.82 to 1.87 Å, where Mo had 6 S at 2.39 Å (of which 2 S are now 3.20 Å away), and lies 0.8 Å off the site, and one S atom has moved 0.9 Å towards the defect's site.", "The defect's own relaxation in HSE06 gained 0.01 eV at +2, 0.01 eV at +1, 0.01 eV at 0, 0.01 eV at −1 and 0.01 eV at −2.", "At a charge of 0 the defect can capture an electron from the conduction-band bottom, which frees 1.13 eV. Its luminescence isn't settled, since its levels aren't, so these numbers are only for information. The atoms then move, by 4.3 amu^½ Å in mass-weighted distance, and give 0.24 eV to phonons, so the emission peaks at 0.89 eV. By the forces that set off that motion, the phonons' mean energy is 19 meV, and so the Huang–Rhys factor is 13. That makes the band 0.16 eV wide at half its height in the cold, and 0.27 eV at 300 K. The two states' parabolas cross 0.81 eV up, which is the classical barrier to capture without light. Any error in HSE06's gap passes into these energies.", "That near the conduction-band bottom, and at so high a charge, (−1/−2) may not lie in the gap at all, given the error of the correction for the cell's size. Not every starting structure settled in the search for a distortion that traps a hole at a charge of 0, so a lower state at a charge of +1 may have been missed.", "No functional gave this defect settled charges or levels, so there are none to compare. The defect wasn't calculated in DD-RSH-CAM.", "Across a series of dopants on Mo's site in this crystal, r²SCAN+rVV10, HSE06 and DD-RSH-CAM agree on the trend of the levels that all three give as values. Among 20 dopants, 224 pairs of those levels have the same charges and lie at least 5% of the gap apart in some functional, and all three put 224 of these pairs in the same order. That leaves out any level that one of them doesn't settle, on which they may agree less. On whether a dopant can turn positive, negative, both or neither anywhere in the gap, they agree for 19 of the 20 whose stable charges all three give.", "The remaining notes are on the crystal's structure and ground state.", "At its size, the gap in r²SCAN+rVV10 is typically 20 to 40% too narrow, by our tests, and can be under half the real one."]}, "run_times": {"this_property": ["Our DFT code, r²SCAN single point, 2 runs (6 atoms): 4 s (98 k-points) and 9 s (432 k-points) on 4 vCPUs (Intel Xeon).", "Our DFT code, r²SCAN single point with band energies, 4 runs (6 atoms): from 7 s (98 k-points, bands at 8 k-points) to 11 s (98 k-points, bands at 79 k-points) on 4 vCPUs (Intel Xeon), summing to 34 s.", "Our DFT code, HSE06 single point with band energies (6 atoms, 243 k-points, bands at 4 k-points): 47 s on 16 vCPUs (Intel Xeon).", "Our DFT code, r²SCAN DFPT Γ-point phonons, permittivity and Born charges with their ground state (6 atoms, 243 k-points, further k-points of its own for the field's response): 12 s on 16 vCPUs (Intel Xeon).", "pydefect, finite-size charge corrections, 40 runs: 2 to 6 s each on 4 vCPUs (AMD EPYC), summing to 1.8 min.", "Its runs, timed or not, include those on the perfect crystal, and the semilocal search for the defect's structures."]}}